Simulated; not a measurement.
{"formula": "Cu2HgSiSe4", "space_group": "Pmn2_1", "property": "point defect", "of": {"defect": "Se vacancy", "site": ["Se", "4b", 0.2268, 0.1574, 0.3642]}, "method": {"name": "HSE06 supercell at one k-point, with the atoms held where r²SCAN left them after a search in PBEsol, and corrected for its size", "program": "VASP 6.6.1, with our DFT code for the band gap and the permittivities, our DFT code for the step to the valence-band top, and pydefect 0.10.1 for the correction", "known_error": "Seven anion vacancies' levels were 0.5 eV from measured ones on average. Any check of this hybrid's levels against measurement, here or in the notes, used r²SCAN's step from the supercell's highest filled level to the valence-band top. None was repeated with the hybrid's own step, which is used here. That step is calculated in our DFT code, and is taken to be the same in VASP."}, "notes": ["The remaining notes are on the crystal's structure and ground state.", "The ground state's two gaps alone don't show whether spin–orbit coupling has inverted the bands.", "r²SCAN puts Cu's and Ag's filled d levels too high, so such a compound's gap is typically 0.6 to 1.1 eV too narrow, and can close."], "caution": "Some of these results are doubtful; see the notes after them.", "values": {"host_band_gap_eV": 1.05, "stable_charges": [2, 0, -1], "transition_levels": [{"charges": "+2/0", "above_valence_band_eV": 0.16, "below_conduction_band_eV": 0.89}, {"charges": "0/-1", "above_valence_band_eV": 0.99, "below_conduction_band_eV": 0.06}]}, "structure": {"cell": {"a": 8.035, "b": 6.81, "c": 6.589}, "sites": [["Cu", "4b", 0.2517, 0.1738, 0], ["Hg", "2a", 0, 0.6493, 0.002], ["Si", "2a", 0, 0.3214, 0.4939], ["Se", "2a", 0, 0.2886, 0.8426], ["Se", "2a", 0, 0.6492, 0.4066], ["Se", "4b", 0.2268, 0.1574, 0.3642]], "relaxed_in": "r²SCAN", "starting_structure": "a calculated one from the Materials Project"}, "ground_state": {"method": "r²SCAN", "program": "our DFT code", "energy_above_hull_meV_per_atom": 0, "magnetic_order": "none"}, "notes_on_the_results": {"notes": ["Charges from +2 to −2 were calculated, in a supercell of 48 atoms whose images lie 9.5 Å apart. There, at one mean-value k-point, away from Γ, VASP relaxed 16 defect structures with PBEsol, and then, with r²SCAN, the best at each charge that the defect held. A relaxation stops, often at its first step in the second functional, once it is predicted to gain under 4 meV more in the first or 8 meV in the second, and that gain is counted. One that runs out of steps may have up to 50 meV left. The size correction (after Kumagai and Oba) uses a static permittivity of 11.8 to 17.4 by axis, from our DFT code's perturbation theory with r²SCAN. That functional gives this crystal a direct gap of only 0.30 eV, so the permittivity is a rough one, from a coarse k-mesh that avoids the points of high symmetry. Of three sites it is on the one that is lowest in PBEsol at a charge of +2. Its other charges were started only there, and on another site its levels may differ.", "VASP then ran HSE06 on five of the defect's structures and on the perfect cell, with the atoms held. Those are the states that were stable in r²SCAN or might become so, and the hybrid hasn't tested any other charge. The valence-band top is the perfect cell's highest level, moved by HSE06's own step from its k-point to the true top, and the gap of 1.0 eV is HSE06's by our DFT code. These values leave out spin–orbit coupling, which narrows the ground state's gap by 0.02 eV. The step from the perfect cell's highest filled level to the valence-band top is 0.25 eV, by two HSE06 runs in our DFT code on r²SCAN's structures: the perfect supercell at its one k-point, and the crystal's own cell on a k-mesh. Having only one k-point shifts that level, usually downwards through the exact exchange, and counting the step from it cancels that error.", "As the Fermi level rises through the gap, the defect's charge goes from +2 to 0, then −1. (+2/0) lies 0.16 eV above the valence-band top and 0.89 eV below the conduction-band bottom. It takes more than one electron at once (negative U), and there the charge +1 lies 0.50 eV higher. (0/−1) lies 0.99 eV above the valence-band top and 0.06 eV below the conduction-band bottom.", "Counting from the valence-band top, the study from r²SCAN's energies, in the same gap, has (+2/0) at 0.03 eV.", "At a charge of +2, one Si atom nearby moves 1.1 Å away from the site, and then has 3 Se at 2.26 Å and 1 Cu at 2.52 Å. At a charge of 0, one Hg atom nearby moves 2.8 Å, into the empty site, and then has 1 Si at 2.64 Å and 2 Cu at 2.75 Å. At a charge of −1, with one unpaired electron and 42% of the atoms' spin on one Si and one Hg, one Hg atom nearby moves 2.7 Å, into the empty site, and then has 2 Cu at 2.65 to 2.76 Å and 1 Si at 2.65 Å.", "That near the valence-band top, and at so high a charge, (+2/0) may not lie in the gap at all, given the error of the correction for the cell's size.", "At a charge of 0 and −1 it has in effect become Hg on Se's site beside a vacancy of Hg. No barrier to that change was calculated, so a plain vacancy may persist, with other levels. Only the nearest neighbours are listed, so longer bonds may be left out.", "The level (0/−1) lies so near the conduction-band bottom that the charge −1 may not be stable."]}, "run_times": {"this_property": ["Our DFT code, HSE06 single point with band energies (16 atoms, 54 k-points, bands at 1 k-point): 3.5 min on 16 vCPUs (AMD EPYC).", "Our DFT code, r²SCAN single point with band energies (16 atoms, 54 k-points, bands at 4 k-points): 27 s on 4 vCPUs (AMD EPYC).", "Our DFT code, r²SCAN DFPT permittivity and Born charges with their ground state (16 atoms, 36 k-points): 6.0 min on 16 vCPUs (AMD EPYC).", "Our DFT code, r²SCAN DFPT Γ-point phonons with their ground state (16 atoms, 36 k-points): 62 min on 16 vCPUs (AMD EPYC).", "pydefect, finite-size charge corrections, 21 runs: 2 to 3 s each on 4 vCPUs, summing to 45 s.", "Our DFT code, HSE06 single point of the perfect supercell for the step to the valence-band top (48 atoms, 1 k-point): 20 s on 16 vCPUs (Intel Xeon).", "Our DFT code, HSE06 single point with band edges for the step to the valence-band top (16 atoms, 48 k-points): 28 s on 16 vCPUs (Intel Xeon).", "Its runs, timed or not, include those on the perfect crystal, and the semilocal search for the defect's structures."]}}